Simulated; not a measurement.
{"formula": "Pd6Au5Al", "space_group": "Immm", "property": "relaxed structure and formation energy", "method": {"name": "r²SCAN", "program": "dft", "known_error": "On alloys and other crystals with few anions or none in our tests, it missed measured formation enthalpies by 0.05 eV per atom and volumes by 1.5% on average. Its competing phases and elements may have used any of our builds. Put on one zero, their energies agreed within 0.13 meV per atom in nine of ten, but about one magnetic run in fifty ended in another state."}, "notes": ["The values with spin–orbit coupling rest on a further run, with no atom moved. All the others leave it out.", "The hull is built from a list of measured and predicted phases of these elements, in the same method. Most of those were relaxed by a learned potential and then loosely by DFT, which in a few left the potential's cell as it was.", "In our tests the cohesive energies of 22 transition metals missed by 0.4 eV per atom on average, and a compound carries its elements' errors in proportion.", "The states at the Fermi level are averaged over about 0.1 eV.", "A label such as Pd1 counts that element's sites, in the structure's order.", "The formation energy is relative to fcc Pd (ferromagnetic in r²SCAN, unlike the real metal; the moments lower that metal by about 10 meV per Pd atom), fcc Au and fcc Al.", "Our list of phases has no other structure of this formula, so none was compared."], "values": {"formation_energy_eV_per_atom": -0.29, "energy_above_hull_meV_per_atom": 0, "cohesive_energy_eV_per_atom": 4.07, "band_gap_eV": 0.0, "states_at_fermi_level_per_eV_per_atom": 0.27, "unenhanced_sommerfeld_coefficient_mJ_per_K2_per_mol_of_atoms": 0.64, "density_g_per_cm3": 14.35, "volume_Å3_per_atom": 15.91, "magnetic_order": "none", "formation_energy_with_spin_orbit_eV_per_atom": -0.293, "band_gap_with_spin_orbit_eV": 0.0, "states_at_fermi_level_with_spin_orbit_per_eV_per_atom": 0.28, "dimensions_of_bonding": 3, "is_polar": false, "nearest_neighbours_Å": {"Pd–Al": 2.57, "Pd–Au": 2.71}, "neighbours": {"Pd1": "2 Al at 2.63 Å, 6 Au (2 at 2.76, 2 at 2.83 and 2 at 2.91 Å) and 5 Pd (4 at 2.95 and 1 at 3.02 Å)", "Pd2": "1 Al at 2.57 Å, 7 Au at 2.71 to 2.85 Å and 5 Pd (2 at 2.95, 2 at 3.21 and 1 at 3.22 Å)", "Au1": "8 Pd (4 at 2.73 and 4 at 2.91 Å) and 4 Au at 2.97 Å [cuboctahedron]", "Au2": "8 Pd (2 at 2.83, 2 at 2.84 and 4 at 2.85 Å) and 4 Au (2 at 2.96 and 2 at 2.97 Å) [cuboctahedron]", "Au3": "8 Pd (4 at 2.71, 2 at 2.76 and 2 at 2.77 Å) and 2 Au at 2.96 Å", "Al": "8 Pd (4 at 2.57 and 4 at 2.63 Å) [cube]"}, "shortest_distances_of_other_pairs_Å": {"Au–Al": 3.16}, "lowest_mixture_of_other_formulas": [{"formula": "Pd4Au7", "space_group": "P-1", "share_of_atoms": 0.489, "formation_energy_eV_per_atom": -0.107, "structure_is_by_analogy": true}, {"formula": "Pd13Al5", "space_group": "C2/m", "share_of_atoms": 0.3, "formation_energy_eV_per_atom": -0.714, "structure_is_by_analogy": true}, {"formula": "PdAu", "space_group": "I4_1/amd", "share_of_atoms": 0.211, "formation_energy_eV_per_atom": -0.111, "structure_is_from": "our own calculations"}], "energy_above_that_mixture_meV_per_atom": 0}, "structure": {"cell": {"a": 4.318, "b": 6.933, "c": 12.757}, "sites": [["Pd", "4g", 0, 0.2823, 0], ["Pd", "8l", 0, 0.2324, 0.3427], ["Au", "2b", 0, 0.5, 0.5], ["Au", "4i", 0, 0, 0.1598], ["Au", "4j", 0.5, 0, 0.3189], ["Al", "2c", 0.5, 0.5, 0]], "relaxed_in": "r²SCAN", "before_relaxation": {"source": "a calculated one from the Alexandria database", "space_group": "Immm", "cell": {"a": 4.41, "b": 6.836, "c": 13.051}, "sites": [["Pd", "4g", 0, 0.2821, 0], ["Pd", "8l", 0, 0.2316, 0.3429], ["Au", "2b", 0, 0.5, 0.5], ["Au", "4i", 0, 0, 0.1604], ["Au", "4j", 0.5, 0, 0.319], ["Al", "2c", 0.5, 0.5, 0]]}}, "notes_on_the_results": {"notes": ["DFT reaches this structure both by itself and after a learned potential has taken the relaxation's first steps. No distortion of lower symmetry was looked for, except any that an order of spins or orbitals brings, so the crystal may be unstable against one.", "No lower state came from starting with parallel spins."]}, "run_times": {"relaxation_and_ground_state": ["The learned potential PET-MAD, first guess at the structure, which DFT may not use (12 atoms): 13 s on 4 vCPUs (AMD EPYC).", "r²SCAN single point, 5 runs (12 atoms): from 14 s (192 k-points, light settings) to 26 s (192 k-points, spin-polarised, light settings) on 4 vCPUs (AMD EPYC), summing to 1.7 min.", "r²SCAN single point (12 atoms, 480 k-points): 12 s on 16 vCPUs (AMD EPYC).", "r²SCAN relaxation, 2 runs (12 atoms): 14 s (225 k-points, 7 steps) and 28 s (480 k-points, 6 steps) on 16 vCPUs (AMD EPYC).", "r²SCAN relaxation (12 atoms, 72 k-points, 7 steps): 26 s on 4 vCPUs (AMD EPYC).", "r²SCAN single point with band energies (12 atoms, 243 k-points, bands at 193 k-points): 21 s on 16 vCPUs (AMD EPYC).", "r²SCAN single point with density of states (12 atoms, 135 k-points, 1,080-point k-mesh for the density of states): 14 s on 16 vCPUs (AMD EPYC).", "r²SCAN+SOC single point with density of states (12 atoms, 135 k-points, 1,080-point k-mesh for the density of states): 39 s on 16 vCPUs (AMD EPYC).", "Together these used 43 vCPU-minutes."]}}